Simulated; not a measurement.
{"reaction": "Zr(NH2)2(NMe2)2 → Zr(NH2)2(NMe2) + NMe2", "what": "Loss of NMe2 from diamidobis(dimethylamido)zirconium as a radical, in the gas", "ligands": {"NH2": "amido", "NMe2": "dimethylamido"}, "about": "Each species is calculated as one uncharged molecule in vacuum, in its lowest form found, whatever its form in a real solid, liquid or vapour. Molecules are chosen to fill series, and some have never been made.", "series": ["Loss of NMe2 from M(NH2)2(NMe2)2 as a radical, in the gas", "Loss of NMe2 from Zr(NMe2)2Z2 as a radical, in the gas", "Loss of NMe2 from Zr(NMe2)ₙ(NH2)₄₋ₙ as a radical, in the gas"], "method": {"program": "The DFT code, in Gaussian basis sets, with all electrons and scalar relativity (X2C).", "structures": "Shapes, conformers and spins were searched with the learned potential OrbMol-v2. The lowest few of each spin were then relaxed in PBE0-D3(BJ), which also gave the harmonic vibrations. That used x2c-TZVPPall on C and H, and the energies' basis on other atoms.", "energies": "Single points on those structures, each with a search for lower electronic states, in x2c-TZVPPall (quadruple zeta from K on) with added diffuse functions, and with no counterpoise correction. Open shells are unrestricted, and so is a singlet where that lowers it. Each species has the spin that is lowest in ωB97M-V, which is the main method. ωB97M(2) is a double hybrid. Its second-order term can fail badly for a partly filled d shell, above all in the first row.", "CCSD(T)": "On restricted Hartree–Fock orbitals, in x2c-TZVPPall, plus MP2's change on going to x2c-QZVPPall with added diffuse functions. Hf to Hg instead have cc-pwCVTZ-PP and cc-pwCVQZ-PP, with core potentials. The valence is correlated, with any shells just under it, and the rest is frozen. It isn't extrapolated to a complete basis.", "thermal_terms": "An ideal gas at 1 bar, of rigid rotors with PBE0-D3(BJ)'s unscaled harmonic vibrations. The entropy of modes under about 100 cm⁻¹ is damped by Grimme's formula. Only one conformer counts, so entropies and free energies of floppy molecules are rough. All the methods share these terms, and the spin–orbit shift.", "charges_and_bond_orders": "Intrinsic charges and spin populations come from the DFT code's own form of intrinsic atomic orbitals, and bond orders are Wiberg–Mayer indices in similar orbitals.", "spin_orbit_coupling": "Its shift is that of self-consistent two-component PBE0, in a triple-zeta basis with spin–orbit core potentials on heavy atoms. A light degenerate radical has its first-order lowering instead, and a free F, Cl or Br atom has its hydride's shift plus that lowering (an atom's from the DFT code's built-in PBE atom)."}, "check_against_measurements": "This reaction counts as unchecked, as the check had too few cases like it. On 30 measured transition metals' bond enthalpies (nearly all to F, Cl or methyl, and none of them to Zr or Hf), ωB97M-V is off by a mean of 18 kJ/mol (4.8%), and passes the marks that were set beforehand.", "check_of_the_search": "Of 139 random reactions that were searched again, with 2.5 times the effort and other random starts, 0 of 263 species and 2 of 32 saddles came out over 4 kJ/mol lower. The largest fall in a barrier was 41 kJ/mol (13%). The reaction enthalpies moved by a mean of 0.1 kJ/mol (0.04%). That leaves out 1 whose repeat hadn't ended.", "products_less_reactants": {"enthalpy_at_298_K_kJ_per_mol": {"ωB97M-V": 362.6, "PBE0-D3(BJ)": 345.8, "r²SCAN-D4": 335.8, "ωB97M(2)": 366.7, "CCSD(T)": 367.6}, "agreement": "The 5 values agree on its sign. They span 32 kJ/mol, or 9% of ωB97M-V's.", "its_parts_kJ_per_mol": {"ωB97M-V electronic energy": 372.6, "spin–orbit shift": 0.0, "PBE0-D3(BJ) zero-point energy": -11.6, "heating to 298 K": 1.6}, "PBE0-D3(BJ)_entropy_at_298_K_J_per_mol_K": 180, "ωB97M-V_Gibbs_energy_at_1_bar_kJ_per_mol": {"298 K": 309, "500 K": 272, "700 K": 235}, "D3(BJ)_dispersion's_part_of_PBE0's_value_kJ_per_mol": 16.7}, "the_broken_bond_in_PBE0-D3(BJ)": {"ligand": "NMe2", "distances_Å": {"Zr–N": 2.043}, "bond_order": 0.95, "relaxed_force_constant_N_per_m": 273, "ligand's_intrinsic_charge_e": -0.34, "ligand's_Bader_charge_e": -0.59, "electronic_energy_to_part_the_unrelaxed_fragments_kJ_per_mol": 387, "their_relaxation_afterwards_kJ_per_mol": {"the rest": -30, "the ligand": -2}}, "ceilings_on_the_rate": {"method": "A rough ceiling, as no path was searched: the equilibrium constant, times the rate at which the two products would rejoin if every collision of hard spheres 5 Å across did so, and at most kT/h. A barrier to rejoining, a change of spin or the need to line up makes the real rate lower, perhaps by powers of ten. It's the forward rate alone, in the high-pressure limit, so a small molecule at a reactor's pressure can be far slower, and a surface far faster. The rates aren't checked against measurements, and an error of 10 kJ/mol changes one 8-fold at 300 °C. The methods share their entropies, whose error can be tenfold too, and isn't in the spread.", "200 °C": {"log10_of_the_rate_per_s": {"ωB97M-V": -20.7, "PBE0-D3(BJ)": -18.9, "r²SCAN-D4": -17.8, "ωB97M(2)": -21.2, "CCSD(T)": -21.3}, "spread_across_methods_in_powers_of_ten": 3.5, "in_ωB97M-V": {"set_by": "the products' parting", "ΔH_kJ_per_mol": 361, "log10_of_the_prefactor_of_exp(−ΔH/RT)_per_s": 19.1}}, "300 °C": {"log10_of_the_rate_per_s": {"ωB97M-V": -13.8, "PBE0-D3(BJ)": -12.2, "r²SCAN-D4": -11.3, "ωB97M(2)": -14.2, "CCSD(T)": -14.2}, "spread_across_methods_in_powers_of_ten": 2.9, "in_ωB97M-V": {"set_by": "the products' parting", "ΔH_kJ_per_mol": 360, "log10_of_the_prefactor_of_exp(−ΔH/RT)_per_s": 19.0}}, "400 °C": {"log10_of_the_rate_per_s": {"ωB97M-V": -8.9, "PBE0-D3(BJ)": -7.6, "r²SCAN-D4": -6.8, "ωB97M(2)": -9.2, "CCSD(T)": -9.3}, "spread_across_methods_in_powers_of_ten": 2.5, "in_ωB97M-V": {"set_by": "the products' parting", "ΔH_kJ_per_mol": 359, "log10_of_the_prefactor_of_exp(−ΔH/RT)_per_s": 18.9}}}, "species": [{"species": "Zr(NH2)2(NMe2)2", "name": "diamidobis(dimethylamido)zirconium", "formula": "C4H16N4Zr", "spin": "singlet", "starts_relaxed": {"by the learned potential": 32, "by DFT, until clearly higher": 2}, "in_PBE0-D3(BJ)": {"bonds_to_the_centre": [{"ligand": "NH2", "count": 2, "distances_Å": {"Zr–N": 2.055}, "bond_order": 1.01, "relaxed_force_constant_N_per_m": 280, "ligand's_intrinsic_charge_e": -0.38}, {"ligand": "NMe2", "count": 1, "distances_Å": {"Zr–N": 2.043}, "bond_order": 0.95, "relaxed_force_constant_N_per_m": 273, "ligand's_intrinsic_charge_e": -0.34}, {"ligand": "NMe2", "count": 1, "distances_Å": {"Zr–N": 2.033}, "bond_order": 0.99, "relaxed_force_constant_N_per_m": 290, "ligand's_intrinsic_charge_e": -0.31}], "angles_degrees": {"N–Zr–N": [107, 109, 110, 112]}, "centre's_charge_e": {"intrinsic": 1.44, "Bader": 2.43}, "dipole_moment_D": 0.37, "highest_filled_level_eV": -5.96, "orbital_gap_eV": 5.59, "zero_point_energy_kJ_per_mol": 554.2, "entropy_at_298_K_J_per_mol_K": 523, "strongest_harmonic_infrared_bands_[cm⁻¹,km/mol]": [[425, 130], [605, 314], [981, 194], [2964, 338], [3001, 190]], "atoms_Å": "Zr 0.000 0.000 0.000; N -0.292 -0.290 -2.014; H -1.188 -0.291 -2.482; H 0.405 -0.613 -2.670; N -1.706 -0.523 1.034; H -2.358 0.128 1.447; H -2.012 -1.457 1.272; C 1.395 -2.565 0.484; N 1.603 -1.140 0.552; C 2.899 -0.789 1.064; H 0.407 -2.798 0.067; H 1.450 -3.042 1.473; H 2.134 -3.057 -0.164; H 3.060 -1.182 2.079; H 3.015 0.296 1.103; H 3.706 -1.188 0.432; C 0.500 3.129 -0.477; N 0.400 1.962 0.355; C 0.623 2.243 1.753; H 0.322 2.866 -1.520; H 1.494 3.593 -0.408; H -0.234 3.897 -0.190; H -0.104 2.965 2.152; H 0.529 1.330 2.357; H 1.629 2.647 1.938"}}, {"species": "Zr(NH2)2(NMe2)", "name": "diamido(dimethylamido)zirconium", "formula": "C2H10N3Zr", "spin": "doublet", "⟨S²⟩_in_ωB97M-V": 0.752, "starts_relaxed": {"by the learned potential": 32, "by DFT, until clearly higher": 1}, "in_PBE0-D3(BJ)": {"bonds_to_the_centre": [{"ligand": "NH2", "count": 2, "distances_Å": {"Zr–N": 2.039}, "bond_order": 1.08, "relaxed_force_constant_N_per_m": 292, "ligand's_intrinsic_charge_e": -0.36}, {"ligand": "NMe2", "count": 1, "distances_Å": {"Zr–N": 2.024}, "bond_order": 1.04, "relaxed_force_constant_N_per_m": 301, "ligand's_intrinsic_charge_e": -0.31}], "angles_degrees": {"N–Zr–N": [120]}, "centre's_charge_e": {"intrinsic": 1.04, "Bader": 1.88}, "centre's_intrinsic_spin_population": 1.06, "dipole_moment_D": 0.31, "highest_filled_level_eV": -3.94, "orbital_gap_eV": 3.0, "zero_point_energy_kJ_per_mol": 339.9, "entropy_at_298_K_J_per_mol_K": 424, "strongest_harmonic_infrared_bands_[cm⁻¹,km/mol]": [[441, 160], [613, 133], [628, 162], [987, 117], [2975, 204]], "atoms_Å": "Zr 0.000 0.000 0.000; N 1.799 0.119 -0.954; H 2.041 -0.285 -1.849; H 2.616 0.604 -0.608; N -0.246 0.917 1.805; H -1.087 0.935 2.366; H 0.461 1.446 2.300; C -1.440 -1.685 -2.113; N -1.535 -1.016 -0.841; C -2.835 -1.140 -0.234; H -1.634 -2.763 -2.023; H -2.154 -1.278 -2.842; H -0.439 -1.570 -2.540; H -2.867 -0.621 0.729; H -3.622 -0.706 -0.865; H -3.099 -2.190 -0.047"}}, {"species": "NMe2", "name": "dimethylaminyl radical", "formula": "C2H6N", "smiles": "C[N]C", "spin": "doublet", "⟨S²⟩_in_ωB97M-V": 0.754}], "run_times": ["search over shapes, conformers and spins, with the learned potential OrbMol-v2, 3 runs (9 to 25 atoms): 11 to 241 s each on 4 vCPUs (AMD EPYC).", "PBE0-D3(BJ) relaxations and vibrations, in the DFT code, 2 runs (16 to 25 atoms): 545 to 596 s each on 8 vCPUs (AMD EPYC, Intel Xeon).", "single points in four functionals, with PBE0's charges and bond orders, in the DFT code, 2 runs (16 to 25 atoms): 220 to 230 s each on 8 vCPUs (AMD EPYC).", "PBE0-D3(BJ) relaxations and vibrations, in the DFT code (9 atoms): 16 s on 4 vCPUs (AMD EPYC).", "single points in four functionals, with PBE0's charges and bond orders, in the DFT code (9 atoms): 31 s on 4 vCPUs (AMD EPYC).", "PBE0 single points without and with spin–orbit coupling, in the DFT code (25 atoms): 19 s on 8 vCPUs (AMD EPYC).", "CCSD(T) in a triple-zeta basis, and MP2 in a quadruple-zeta one, in the DFT code (25 atoms): 32 s on one H200.", "PBE0 single points without and with spin–orbit coupling, in the DFT code, 2 runs (9 to 16 atoms): 23 to 125 s each on 4 vCPUs (AMD EPYC).", "CCSD(T) in a triple-zeta basis, and MP2 in a quadruple-zeta one, in the DFT code (16 atoms): 1,808 s on 16 vCPUs (AMD EPYC).", "CCSD(T) in a triple-zeta basis, and MP2 in a quadruple-zeta one, in the DFT code (9 atoms): 28 s on 8 vCPUs (AMD EPYC).", "PBE0-D3(BJ) single points of the two unrelaxed fragments, in the DFT code (16 atoms): 14 s on 8 vCPUs (AMD EPYC)."]}